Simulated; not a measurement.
{"formula": "Mg2CuAgBi2", "space_group": "Pm", "property": "electric field gradients and quadrupole couplings", "method": {"name": "r²SCAN", "program": "dft", "known_error": "In our tests on 74 crystals, 83 quadrupole couplings of various elements lay typically 10% from the measured ones, and within 25% four times in five, though small ones can be far off."}, "notes": ["The gradients are for atoms at rest. Vzz is the tensor's principal value of largest size. A coupling is the size of eQVzz/h, for the isotope's tabulated quadrupole moment Q (Stone, IAEA, INDC(NDS)-0833, 2021, and for Bi arXiv:2503.19488). A site's number counts its element's sites in the structure's order. The gradients are calculated with harder PAW data than usual, which can change the gradients at elements other than Bi by about a tenth.", "Spin–orbit coupling is left out, which can move the gradients at and beside Bi. In our tests it moved some heavy elements' by next to nothing, and Bi's in Bi₂Se₃ by over half."], "caution": "Some of these results are doubtful; see the notes after them.", "structure": {"cell": {"a": 8.005, "b": 4.599, "c": 15.295, "beta": 99.67}, "sites": [["Mg", "1a", 0, 0, 0], ["Mg", "1a", 0.2441, 0, 0.7511], ["Mg", "1a", 0.4888, 0, 0.501], ["Mg", "1a", 0.7444, 0, 0.2443], ["Mg", "1b", -0.0026, 0.5, 0.5018], ["Mg", "1b", 0.2424, 0.5, 0.2427], ["Mg", "1b", 0.4987, 0.5, 0.001], ["Mg", "1b", 0.7568, 0.5, 0.755], ["Cu", "1a", 0.1804, 0, 0.5648], ["Cu", "1a", 0.6864, 0, 0.0606], ["Cu", "1a", 0.9401, 0, 0.8158], ["Cu", "1b", 0.1837, 0.5, 0.0592], ["Ag", "1a", 0.4285, 0, 0.3084], ["Ag", "1b", 0.4358, 0.5, 0.8133], ["Ag", "1b", 0.6832, 0.5, 0.5661], ["Ag", "1b", 0.9347, 0.5, 0.3096], ["Bi", "1a", 0.1221, 0, 0.3827], ["Bi", "1a", 0.3699, 0, 0.116], ["Bi", "1a", 0.6377, 0, 0.879], ["Bi", "1a", 0.884, 0, 0.6329], ["Bi", "1b", 0.1147, 0.5, 0.8775], ["Bi", "1b", 0.3563, 0.5, 0.622], ["Bi", "1b", 0.6205, 0.5, 0.3749], ["Bi", "1b", 0.8702, 0.5, 0.1173]], "relaxed_in": "r²SCAN", "starting_structure": "a calculated one from the Open Quantum Materials Database"}, "values": {"sites": {"Mg1": {"Vzz_1e21_V_per_m2": 0.09, "asymmetry": 0.22, "isotope": "25Mg", "quadrupole_coupling_size_MHz": 0.455, "highest_NQR_line_MHz": 0.135}, "Mg2": {"Vzz_1e21_V_per_m2": -0.07, "asymmetry": 0.52, "isotope": "25Mg", "quadrupole_coupling_size_MHz": 0.328, "highest_NQR_line_MHz": 0.094}, "Mg3": {"Vzz_1e21_V_per_m2": 0.1, "asymmetry": 0.33, "isotope": "25Mg", "quadrupole_coupling_size_MHz": 0.479, "highest_NQR_line_MHz": 0.141}, "Mg4": {"Vzz_1e21_V_per_m2": 0.17, "asymmetry": 0.67, "isotope": "25Mg", "quadrupole_coupling_size_MHz": 0.795, "highest_NQR_line_MHz": 0.222}, "Mg5": {"Vzz_1e21_V_per_m2": -0.04}, "Mg6": {"Vzz_1e21_V_per_m2": 0.14, "asymmetry": 0.94, "isotope": "25Mg", "quadrupole_coupling_size_MHz": 0.665, "highest_NQR_line_MHz": 0.177}, "Mg7": {"Vzz_1e21_V_per_m2": 0.09, "asymmetry": 0.23, "isotope": "25Mg", "quadrupole_coupling_size_MHz": 0.44, "highest_NQR_line_MHz": 0.131}, "Mg8": {"Vzz_1e21_V_per_m2": 0.14, "asymmetry": 0.67, "isotope": "25Mg", "quadrupole_coupling_size_MHz": 0.666, "highest_NQR_line_MHz": 0.186}, "Cu1": {"Vzz_1e21_V_per_m2": 0.35, "asymmetry": 0.84, "isotope": "63Cu", "quadrupole_coupling_size_MHz": 1.86, "highest_NQR_line_MHz": 1.03}, "Cu2": {"Vzz_1e21_V_per_m2": -0.58, "asymmetry": 0.68, "isotope": "63Cu", "quadrupole_coupling_size_MHz": 3.09, "highest_NQR_line_MHz": 1.66}, "Cu3": {"Vzz_1e21_V_per_m2": 0.27, "asymmetry": 0.84, "isotope": "63Cu", "quadrupole_coupling_size_MHz": 1.46, "highest_NQR_line_MHz": 0.811}, "Cu4": {"Vzz_1e21_V_per_m2": -0.82, "asymmetry": 0.36, "isotope": "63Cu", "quadrupole_coupling_size_MHz": 4.38, "highest_NQR_line_MHz": 2.23}, "Ag1": {"Vzz_1e21_V_per_m2": 0.58, "asymmetry": 0.87}, "Ag2": {"Vzz_1e21_V_per_m2": -0.94, "asymmetry": 0.25}, "Ag3": {"Vzz_1e21_V_per_m2": -1.04, "asymmetry": 0.31}, "Ag4": {"Vzz_1e21_V_per_m2": -0.53, "asymmetry": 0.12}, "Bi1": {"Vzz_1e21_V_per_m2": 2.58, "asymmetry": 0.07, "Vzz_axis": "at 26° to its shortest bond (to Cu)", "isotope": "209Bi", "quadrupole_coupling_size_MHz": 26.3, "highest_NQR_line_MHz": 4.39}, "Bi2": {"Vzz_1e21_V_per_m2": 2.66, "asymmetry": 0.16, "Vzz_axis": "at 48° to its shortest bond (to Cu)", "isotope": "209Bi", "quadrupole_coupling_size_MHz": 27.2, "highest_NQR_line_MHz": 4.52}, "Bi3": {"Vzz_1e21_V_per_m2": -3.96, "asymmetry": 0.27, "Vzz_axis": "at 26° to its shortest bond (to Cu)", "isotope": "209Bi", "quadrupole_coupling_size_MHz": 40.4, "highest_NQR_line_MHz": 6.69}, "Bi4": {"Vzz_1e21_V_per_m2": -2.98, "asymmetry": 0.09, "Vzz_axis": "at 23° to its shortest bond (to Cu)", "isotope": "209Bi", "quadrupole_coupling_size_MHz": 30.4, "highest_NQR_line_MHz": 5.06}, "Bi5": {"Vzz_1e21_V_per_m2": -6.3, "asymmetry": 0.45, "Vzz_axis": "at 12° to its shortest bond (to Cu)", "isotope": "209Bi", "quadrupole_coupling_size_MHz": 64.3, "highest_NQR_line_MHz": 10.5}, "Bi6": {"Vzz_1e21_V_per_m2": 2.16, "asymmetry": 0.9, "Vzz_axis": "at 87° to its shortest bond (to Cu)", "isotope": "209Bi", "quadrupole_coupling_size_MHz": 22.1, "highest_NQR_line_MHz": 3.42}, "Bi7": {"Vzz_1e21_V_per_m2": 5.45, "asymmetry": 0.03, "Vzz_axis": "towards a neighbouring Ag", "isotope": "209Bi", "quadrupole_coupling_size_MHz": 55.7, "highest_NQR_line_MHz": 9.28}, "Bi8": {"Vzz_1e21_V_per_m2": 2.76, "asymmetry": 0.23, "Vzz_axis": "towards a neighbouring Ag", "isotope": "209Bi", "quadrupole_coupling_size_MHz": 28.2, "highest_NQR_line_MHz": 4.68}}}, "ground_state": {"method": "r²SCAN", "program": "dft", "energy_above_hull_meV_per_atom": 40, "magnetic_order": "none"}, "notes_on_the_results": {"notes": ["At Bi1, a coarser mesh of k-points changes the gradient by 21%.", "At Bi2, a coarser mesh of k-points changes the gradient by 11%.", "At Bi3, a coarser mesh of k-points changes the gradient by 5%.", "At Bi4, a coarser mesh of k-points changes the gradient by 11%.", "At Bi5, a coarser mesh of k-points changes the gradient by 5%.", "At Bi6, a coarser mesh of k-points changes the gradient by 10%.", "At Bi7, a coarser mesh of k-points changes the gradient by 8%.", "At Bi8, a coarser mesh of k-points changes the gradient by 14%.", "By Löwdin's projections, Bi3's p orbital along the axis of Vzz holds 1.45 electrons, and the two across it 1.45 each on average; Bi5's p orbital along the axis of Vzz holds 1.46 electrons, and the two across it 1.45 each on average; Bi7's p orbital along the axis of Vzz holds 1.44 electrons, and the two across it 1.45 each on average. These counts move charge from anions to cations, so they compare only between sites with like neighbours, and to about 0.03 electron. In our tests an imbalance of under 0.2 electron followed the gradient poorly.", "At Mg1, Mg2, Mg3, Mg4, Mg5, Mg6, Mg7, Mg8, Cu1, Cu2, Cu3, Cu4, Ag1, Ag2, Ag3 and Ag4, a coarser mesh of k-points may change the gradient by up to a quarter, or by 0.04 × 10²¹ V/m² where it is small.", "At Mg5 the asymmetry comes out as 0.89, and 25Mg's coupling and highest NQR line as 0.188 and 0.051 MHz. Only Vzz is given as a value, and it shows only that the gradient is near zero, since in a metal so small a one may be mostly the k-mesh's noise.", "Where the asymmetry is near 1, Vzz's sign and axis say little."]}, "run_times": {"this_property": ["r²SCAN single point with electric field gradients, 2 runs (24 atoms, 800 eV cutoff): 4.0 min (168 k-points) and 10 min (336 k-points) on 16 vCPUs (Intel Xeon).", "r²SCAN single point (24 atoms, 168 k-points): 2.2 min on 16 vCPUs (Intel Xeon).", "Together these used 4.4 vCPU-hours."]}}